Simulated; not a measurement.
{"material": "P6₃/mmc Ti(10-11) on Im-3m Li(110)", "family": "joints between two conductors", "design": {"substrate": "Li", "film": "Ti", "fit": 1}, "method": "One abrupt interface between two stoichiometric slabs in vacuum, at 0 K, with the film strained to the substrate. Indices are on the axes of each space group's standard setting. Each crystal was relaxed beforehand in r²SCAN+rVV10 in VASP. The learned potential PET-MAD ranked its faces and endings, and with D3 chose the arrangement, and but for magnetic metals and some other magnets set the film's thinning and inner displacements and each slab's far face, which DFT holds as they are. r²SCAN+rVV10 in our DFT code (PAW, 480 eV, dipole correction) relaxed up to 6 Å on each side of the interface, and the same atoms of each slab alone, for up to three pairs of endings. The values are those of the pair with the highest work of separation less the cost of its two cuts, which is the potential's less what the bare slabs gain in DFT.", "check_against_measurements": {"summary": "The works were compared with published values for 30 pairs. The 6 pairs of solid elements, whose values rest on estimated surface energies, were 0.27 J/m² off (root mean square), but the 24 of a metal on a carbide, nitride or boride, mostly measured as liquid drops and then raised by 28% (the median by which the solid metals' calculated surface energies exceed their liquids' measured surface tensions), were 1.3 J/m² too high on average, and their differences hardly beat predicting none (1.15 against 1.26 J/m²). The work functions of 41 faces, nearly all of elements, were 0.31 eV off, and 0.11 eV too low on average. Works between other compounds, and the distance, are unchecked. About a fifth of the library was added after this comparison: most of its magnets, ordered alloys and semimetals, every crystal of over 24 atoms, and those with Pr, Nd or a noble gas.", "properties": {"work of separation": {"bar": "missed, with an error in a change of 1.18 J/m², against a bar of 0.45 and 1.44 for predicting no change", "least_change_taken_as_resolved": "1.45 J/m²"}, "contact potential": {"bar": "missed, with an error in a change of 0.41 eV, against a bar of 0.30 and 0.82 for predicting no change", "least_change_taken_as_resolved": "0.45 eV"}}}, "warnings": ["Nothing tests how far the two crystals would react in time, or whether this interface could be grown. Other faces, endings or oxygen contents can give very different values."], "substrate": {"formula": "Li", "space_group": "Im-3m", "lattice_lengths_A": [3.474, 3.474, 3.474], "face": "(110)", "cells_in_the_ending": 1, "outer_planes_before_relaxing": "Li, Li at 2.5 Å", "bare_work_function_eV": 3.29}, "film": {"formula": "Ti", "space_group": "P6_3/mmc", "lattice_lengths_A": [2.93, 2.93, 4.638], "face": "(10-11)", "cells_in_the_ending": 1, "outer_planes_before_relaxing": "Ti, Ti at 0.4 Å, Ti at 2.2 Å, Ti at 2.6 Å", "note": "The lattice lengths are the unstrained crystal's, and the bare levels the strained film's.", "bare_work_function_eV": 4.07}, "fit": "5 cells of Ti(10-11) on 9 of Li(110), with [1-543] along [1-15], in 76.8 Å² and 105 atoms; the film is strained by +0.6% and −1.4% in the plane and +0.6% along its normal", "values": {"work_of_separation_J_per_m2": 2.02, "shortest_distance_across_A": 2.8, "contact_potential_eV": 0.78}, "standard_errors": {}, "definitions": {"work_of_separation_J_per_m2": "The energy to part the interface into two relaxed slabs, with the film still strained.", "shortest_distance_across_A": "The shortest distance between an atom of the substrate and one of the film.", "contact_potential_eV": "The film's work function less the substrate's, on the bare faces that join."}, "search": ["the learned potential PET-MAD, with D3's dispersion, relaxed 32 placings, and has a work of separation of 2.03 J/m² for this one", "Ti ends, before relaxing and in one cell of its face, in Ti, Ti at 0.4 Å, Ti at 2.2 Å, Ti at 2.6 Å"], "other_endings": [], "bonding": "shortest distance across 2.80 Å (Ti–Li, the film's atom first); contacts within 1.17 times their covalent radii and 0.7 Å of both atoms' shortest: Ti–Li 31.3 per nm² at 2.80–3.36 Å", "structure": {"cell_A": [[-3.008, -8.509, 0.0], [9.025, 0.0, 0.0], [0.0, 0.0, 38.4]], "symbols": "Li Li Li Li Li Li Li Li Li Li Li Li Li Li Li Li Li Li Li Li Li Li Li Li Li Li Li Li Li Li Li Li Li Li Li Li Li Li Li Li Li Li Li Li Li Ti Ti Ti Ti Ti Ti Ti Ti Ti Ti Ti Ti Ti Ti Ti Ti Ti Ti Ti Ti Ti Ti Ti Ti Ti Ti Ti Ti Ti Ti Ti Ti Ti Ti Ti Ti Ti Ti Ti Ti Ti Ti Ti Ti Ti Ti Ti Ti Ti Ti Ti Ti Ti Ti Ti Ti Ti Ti Ti Ti", "substrate_atoms": 45, "positions_from_the_learned_potential_A": [[-1.01, -5.66, 7.59], [0.0, -4.25, 9.95], [-1.0, -5.67, 12.37], [0.02, -4.35, 14.76], [-0.86, -5.73, 17.32], [2.0, -5.66, 7.59], [3.01, -4.25, 9.95], [2.01, -5.67, 12.37], [3.08, -4.3, 14.81], [2.15, -5.86, 17.22], [0.99, -2.82, 7.59], [2.01, -1.42, 9.95], [1.0, -2.84, 12.37], [2.06, -1.46, 14.8], [1.17, -3.14, 17.12], [6.01, -8.49, 7.59], [-2.0, -7.09, 9.95], [0.0, 0.0, 12.37], [-1.96, -7.09, 14.78], [0.15, -0.05, 17.27], [5.01, -5.66, 7.59], [6.02, -4.25, 9.95], [5.01, -5.67, 12.37], [6.09, -4.23, 14.75], [5.08, -5.7, 17.04], [4.0, -2.82, 7.59], [5.02, -1.42, 9.95], [4.01, -2.84, 12.37], [5.05, -1.43, 14.76], [4.17, -2.75, 17.3], [-0.01, -8.49, 7.59], [1.01, -7.09, 9.95], [3.01, 0.0, 12.37], [1.08, -7.11, 14.73], [0.06, -8.48, 17.08], [7.01, -2.82, 7.59], [8.03, -1.42, 9.95], [7.02, -2.84, 12.37], [8.11, -1.48, 14.77], [7.14, -2.89, 17.18], [3.0, -8.49, 7.59], [4.02, -7.09, 9.95], [6.02, 0.0, 12.37], [4.05, -7.2, 14.79], [6.17, -0.21, 17.25], [1.46, -6.31, 30.81], [4.63, -0.62, 30.41], [6.84, -1.17, 28.77], [2.18, -7.38, 28.32], [4.94, -1.05, 26.49], [0.3, -7.27, 26.11], [2.43, -7.73, 24.25], [5.63, -2.05, 23.9], [0.52, -7.63, 22.02], [6.15, -0.21, 21.63], [5.88, -2.39, 19.8], [4.28, -0.12, 19.56], [-0.95, -8.02, 30.81], [2.23, -2.32, 30.41], [4.43, -2.88, 28.77], [2.79, -0.57, 28.32], [2.53, -2.75, 26.49], [0.91, -0.47, 26.11], [3.04, -0.93, 24.25], [3.22, -3.75, 23.9], [1.16, -0.8, 21.99], [3.74, -1.94, 21.62], [3.45, -4.16, 19.75], [1.91, -1.79, 19.51], [-0.35, -1.21, 30.81], [-0.18, -4.02, 30.41], [2.03, -4.58, 28.77], [0.38, -2.27, 28.32], [0.12, -4.45, 26.49], [7.52, -2.17, 26.11], [0.63, -2.63, 24.25], [0.82, -5.45, 23.89], [7.74, -2.53, 22.0], [1.35, -3.61, 21.62], [1.09, -5.85, 19.84], [-0.5, -3.57, 19.54], [3.87, -4.61, 30.81], [4.03, -7.43, 30.41], [-2.79, -7.98, 28.77], [4.59, -5.67, 28.32], [4.33, -7.86, 26.49], [2.71, -5.57, 26.11], [4.84, -6.03, 24.25], [8.04, -0.35, 23.89], [2.96, -5.91, 21.98], [5.56, -7.02, 21.63], [8.29, -0.77, 19.84], [3.74, -6.96, 19.51], [6.27, -2.91, 30.81], [6.44, -5.73, 30.41], [-0.38, -6.28, 28.77], [7.0, -3.97, 28.32], [6.74, -6.16, 26.49], [5.12, -3.87, 26.11], [7.25, -4.33, 24.25], [-1.59, -7.16, 23.91], [5.34, -4.21, 22.01], [-1.07, -5.34, 21.63], [-1.36, -7.5, 19.77], [6.09, -5.19, 19.56]], "relaxed_positions_A": [[-1.01, -5.66, 7.59], [0.0, -4.25, 9.95], [-1.0, -5.67, 12.37], [0.03, -4.34, 14.72], [-0.85, -5.72, 17.33], [2.0, -5.66, 7.59], [3.01, -4.25, 9.95], [2.01, -5.67, 12.37], [3.08, -4.3, 14.74], [2.18, -5.8, 17.26], [0.99, -2.82, 7.59], [2.01, -1.42, 9.95], [1.0, -2.84, 12.37], [2.07, -1.46, 14.74], [1.15, -3.09, 17.12], [6.01, -8.49, 7.59], [-2.0, -7.09, 9.95], [0.0, 0.0, 12.37], [-1.95, -7.1, 14.74], [0.18, -0.05, 17.3], [5.01, -5.66, 7.59], [6.02, -4.25, 9.95], [5.01, -5.67, 12.37], [6.09, -4.25, 14.71], [5.09, -5.72, 17.05], [4.0, -2.82, 7.59], [5.02, -1.42, 9.95], [4.01, -2.84, 12.37], [5.06, -1.45, 14.74], [4.16, -2.78, 17.33], [-0.01, -8.49, 7.59], [1.01, -7.09, 9.95], [3.01, 0.0, 12.37], [1.09, -7.11, 14.72], [0.06, -8.47, 17.1], [7.01, -2.82, 7.59], [8.03, -1.42, 9.95], [7.02, -2.84, 12.37], [8.11, -1.47, 14.74], [7.13, -2.88, 17.19], [3.0, -8.49, 7.59], [4.02, -7.09, 9.95], [6.02, 0.0, 12.37], [4.05, -7.18, 14.73], [6.19, -0.2, 17.25], [1.46, -6.35, 30.89], [4.64, -0.65, 30.49], [6.84, -1.21, 28.85], [2.19, -7.41, 28.41], [4.94, -1.08, 26.57], [0.31, -7.31, 26.2], [2.44, -7.77, 24.33], [5.63, -2.06, 23.97], [0.51, -7.62, 22.1], [6.12, -0.2, 21.73], [5.89, -2.4, 19.9], [4.29, -0.13, 19.62], [-0.94, -8.05, 30.89], [2.23, -2.35, 30.49], [4.44, -2.91, 28.85], [2.79, -0.6, 28.41], [2.53, -2.79, 26.57], [0.91, -0.5, 26.2], [3.04, -0.96, 24.33], [3.22, -3.77, 23.97], [1.14, -0.81, 22.09], [3.72, -1.91, 21.72], [3.44, -4.17, 19.87], [1.91, -1.81, 19.58], [-0.34, -1.24, 30.89], [-0.18, -4.06, 30.49], [2.03, -4.61, 28.85], [0.38, -2.3, 28.41], [0.13, -4.49, 26.57], [7.53, -2.2, 26.2], [0.63, -2.66, 24.33], [0.82, -5.47, 23.96], [7.74, -2.52, 22.1], [1.32, -3.6, 21.72], [1.07, -5.84, 19.92], [-0.51, -3.56, 19.61], [3.87, -4.65, 30.89], [4.04, -7.46, 30.49], [-2.78, -8.01, 28.85], [4.59, -5.71, 28.41], [4.34, -7.89, 26.57], [2.71, -5.6, 26.2], [4.84, -6.06, 24.33], [8.04, -0.36, 23.96], [2.94, -5.91, 22.08], [5.54, -7.01, 21.72], [8.27, -0.77, 19.91], [3.72, -6.95, 19.59], [6.28, -2.94, 30.89], [6.44, -5.76, 30.49], [-0.38, -6.31, 28.85], [7.0, -4.01, 28.41], [6.74, -6.19, 26.57], [5.12, -3.9, 26.2], [7.25, -4.36, 24.33], [-1.59, -7.17, 23.98], [5.33, -4.21, 22.1], [-1.1, -5.32, 21.73], [-1.35, -7.53, 19.88], [6.1, -5.21, 19.63]], "largest_force_eV_per_A": 0.039}, "run_times": ["structure search with the learned potential PET-MAD and D3 (105 atoms): 98 s on 16 vCPUs (AMD EPYC).", "r²SCAN+rVV10 relaxation of a slab in our DFT code, 3 runs (45 to 105 atoms): 23 to 156 s each on 16 vCPUs (AMD EPYC).", "r²SCAN+rVV10 single point of a slab in our DFT code, 3 runs (45 to 105 atoms): 14 to 130 s each on 16 vCPUs (AMD EPYC, Intel Xeon)."]}